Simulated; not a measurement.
{"formula": "RbCO", "space_group": "I4/mmm", "property": "Bader charges", "method": {"name": "r²SCAN, with Bader's analysis of the density", "program": "our DFT code", "known_error": "In our tests on over 100 crystals, our DFT code's and VASP's mean charges of an element differed by 0.01 e in the median, and by about 0.3 e at most, in perchlorates, where our DFT code's match a calculation with all the electrons."}, "notes": ["A Bader charge is not an oxidation state: in a salt it's usually smaller, and in an alloy it also counts how the atoms share the space.", "Our own script averages the atoms' charges, and gives any maximum of the density on a bond between two like atoms of a non-metal or metalloid to those atoms.", "The remaining notes are on the crystal's structure and ground state.", "The gap in r²SCAN is typically 20 to 30% too narrow, by our tests."], "values": {"mean_charges_e": {"Rb": 0.86, "C": 0.47, "O": -1.32}, "mean_basin_volumes_Å3": {"Rb": 25.8, "C": 11.0, "O": 17.2}}, "structure": {"cell": {"a": 4.126, "c": 12.999}, "sites": [["Rb", "4e", 0, 0, 0.1388], ["C", "4e", 0, 0, 0.4526], ["O", "4e", 0, 0, 0.3529]], "relaxed_in": "r²SCAN", "starting_structure": "a calculated one from the Materials Cloud three-dimensional crystals database, as copied in the data set Massive Atomic Diversity"}, "ground_state": {"method": "r²SCAN", "program": "our DFT code", "energy_above_hull_meV_per_atom": 353, "magnetic_order": "none"}, "notes_on_the_results": {"notes": ["The basins leave out 3% of the cell, where the density is under 0.001 electrons per bohr³."]}, "run_times": {"this_property": ["Our DFT code, r²SCAN single point with Bader charges (6 atoms, 400 k-points): 7 s on 4 vCPUs (AMD EPYC)."]}}